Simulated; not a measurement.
{"formula": "Ni4As3SeS4", "space_group": "R3", "property": "magnetic moments under pressure", "method": {"name": "r²SCAN, from cells of slightly less and more volume with the shape and atoms relaxed, at 0 K", "program": "dft", "known_error": "In our tests of r²SCAN on three strongly magnetic metals, the net moment's fall with pressure was within 12% of the measured one in two of them, but three times too small in YFe₂, and in 29 crystals whose d ln m/d ln V was 1 or more, another meta-GGA found no magnetic order in half, and typically differed by a factor of two in the rest."}, "notes": ["The remaining notes are on the crystal's structure and ground state.", "r²SCAN can give a metal moments that are too large, or that the real one lacks, and can choose the wrong order."], "caution": "The crystal's structure or ground state is in some doubt; see the notes after the results.", "values": {"log_moment_slope_with_log_volume": 3.52, "hydrostatic_bulk_modulus_GPa": 99.3}, "structure": {"cell": {"a": 8.118, "c": 9.862}, "sites": [["Ni", "3a", 0, 0, 0], ["Ni", "9b", 0.0087, 0.509, 0.995], ["As", "9b", 0.0124, 0.2547, 0.8686], ["Se", "3a", 0, 0, 0.6091], ["S", "3a", 0, 0, 0.3806], ["S", "9b", 0.0931, 0.6815, 0.7907]], "relaxed_in": "r²SCAN", "starting_structure": "a calculated one, made by putting other elements into a structure from the Materials Project or the Crystallography Open Database and relaxing it with the learned potential PET-OMat"}, "ground_state": {"method": "r²SCAN", "program": "dft", "energy_above_hull_meV_per_atom": 29, "magnetic_order": "ferrimagnetic", "kind_of_order_is_decided_in_this_method": false}, "notes_on_the_results": {"notes": ["With 2% less and more volume (steps of 0.02 in ln V), and the shape and atoms relaxed, in the same magnetic order, the pressure changes by +2.08 and −1.89 GPa, which is a bulk modulus of 99.3 GPa. Each 1% of volume changes a by 0.33% and c by 0.34%.", "The integral of the spin density's size, which is 0.27 μB per atom, changes by −7.25% when squeezed and by +6.84% when stretched, so d ln m/d ln V is 3.52. The net moment changes by −0.055 and +0.053 μB per formula unit.", "The remaining notes are on the crystal's structure and ground state.", "The magnetic order is undecided, since most of the net moment is that of Ni spins, alone or in chains or layers, on which the other spins' couplings largely cancel, and no order was obtained that differs only in that these alternate.", "A non-collinear magnetic order, of which none was calculated, is likely to be lower.", "In its magnetic order, a distortion strains the crystal by up to 0.3%, which is averaged out in the structure that is given."]}, "run_times": {"this_property": ["r²SCAN relaxation in a fixed cell, 9 runs (12 atoms, 432 k-points, spin-polarised): from 1.7 min (1 step) to 5.8 min (4 steps) on 16 vCPUs, summing to 26 min."]}}